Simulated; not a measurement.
{"formula": "YCu2As2O4Se2", "space_group": "C2/m", "property": "relaxed structure and formation energy", "method": {"name": "r²SCAN", "program": "dft", "known_error": "On oxides and halides in our tests, it missed measured formation enthalpies by 0.07 eV per atom and volumes by 1% on average. Its competing phases and elements may have used any of our builds. Put on one zero, their energies agreed within 0.13 meV per atom in nine of ten, but about one magnetic run in fifty ended in another state."}, "notes": ["A learned potential took the relaxation's first steps, and DFT finished it. No distortion of lower symmetry was looked for, except any that an order of spins or orbitals brings, so the crystal may be unstable against one.", "The hull is built from a list of measured and predicted phases of these elements, in the same method. Most of those were relaxed by a learned potential and then loosely by DFT, which in a few left the potential's cell as it was.", "In our tests the cohesive energies of 22 transition metals missed by 0.4 eV per atom on average, and a compound carries its elements' errors in proportion.", "The states at the Fermi level are averaged over about 0.1 eV.", "Our list of phases has no other structure of this formula, so none was compared."], "values": {"formation_energy_eV_per_atom": -1.432, "energy_above_hull_meV_per_atom": 82, "cohesive_energy_eV_per_atom": 4.53, "band_gap_eV": 0.0, "states_at_fermi_level_per_eV_per_atom": 0.23, "unenhanced_sommerfeld_coefficient_mJ_per_K2_per_mol_of_atoms": 0.54, "density_g_per_cm3": 5.37, "volume_Å3_per_atom": 16.52, "magnetic_order": "none", "dimensions_of_bonding": 3, "is_polar": false, "nearest_neighbours_Å": {"As–O": 1.74, "Y–O": 2.32, "Cu–Se": 2.42}, "neighbours": {"Y": "8 O (4 at 2.32 and 4 at 2.45 Å) [YO₈ cube]", "Cu": "4 Se (2 at 2.42 and 2 at 2.46 Å) and 4 Cu (1 at 2.62, 2 at 2.81 and 1 at 2.91 Å) [CuSe₄ tetrahedron, angles 107 to 115°]", "As": "2 O at 1.74 Å (93° apart) and 1 Se at 2.79 Å", "O": "1 As at 1.74 Å and 2 Y at 2.32 and 2.45 Å", "Se": "4 Cu (2 at 2.42 and 2 at 2.46 Å) and 1 As at 2.79 Å"}, "shortest_distances_of_other_pairs_Å": {"Y–Y": 3.94}, "lowest_mixture_of_other_formulas": [{"formula": "YAsO4", "space_group": "I4_1/amd", "share_of_atoms": 0.545, "formation_energy_eV_per_atom": -2.621, "structure_is_from": "the Materials Project"}, {"formula": "CuAsSe", "space_group": "Pnma", "share_of_atoms": 0.273, "formation_energy_eV_per_atom": -0.172, "structure_is_from": "the Materials Project"}, {"formula": "CuSe", "space_group": "P-3m1", "share_of_atoms": 0.182, "formation_energy_eV_per_atom": -0.203, "structure_is_from": "our own calculations"}], "energy_above_that_mixture_meV_per_atom": 82}, "structure": {"cell": {"a": 5.613, "b": 5.532, "c": 11.828, "beta": 98.27}, "sites": [["Y", "2a", 0, 0, 0], ["Cu", "4h", 0, 0.2633, 0.5], ["As", "4i", 0.4742, 0, 0.1962], ["O", "8j", 0.1752, 0.2725, 0.8873], ["Se", "4i", 0.2046, 0, 0.3773]], "relaxed_in": "r²SCAN", "before_relaxation": {"source": "a calculated one from the Alexandria database", "space_group": "C2/m", "cell": {"a": 5.659, "b": 5.568, "c": 12.012, "beta": 97.27}, "sites": [["Y", "2a", 0, 0, 0], ["Cu", "4h", 0, 0.2626, 0.5], ["As", "4i", 0.4727, 0, 0.1941], ["O", "8j", 0.1824, 0.2704, 0.8879], ["Se", "4i", 0.2096, 0, 0.378]]}}, "notes_on_the_results": {"notes": ["Through its 8 O, Y shares edges with 4 Y and 2 As, and corners with 4 As. Through its 4 Se, Cu shares edges with 4 Cu, and corners with 4 Cu (Cu–Se–Cu 108°) and 4 As. Through its 2 O and 1 Se, As shares an edge with 1 Y, and corners with 2 Y and 4 Cu.", "The formation energy is relative to hcp Y (ferromagnetic in r²SCAN, unlike the real metal; the moments lower that metal by about 40 meV per Y atom), fcc Cu, black As (not its usual form), O₂ molecules and trigonal Se.", "The CuAsSe in the mixture lies 3 meV per atom below a measured form, which is in space group Pbcn (COD 1528199).", "No lower state came from starting with parallel or opposed spins.", "Its Fermi level lies about 0.5 eV below a gap of about 0.7 eV, with 1 hole between them for every 11 atoms."]}, "run_times": {"relaxation_and_ground_state": ["The learned potential PET-MAD, first guess at the structure, which DFT may not use (11 atoms): 20 s on 4 vCPUs (Intel Xeon).", "r²SCAN single point, 3 runs (11 atoms): from 17 s (288 k-points, light settings) to 19 s (48 k-points, spin-polarised) on 4 vCPUs (Intel Xeon), summing to 54 s.", "r²SCAN single point, 10 runs: from 6 s (11 atoms, 300 k-points, light settings) to 55 s (22 atoms, 144 k-points, spin-polarised, light settings) on 16 vCPUs, summing to 3.0 min.", "r²SCAN relaxation (11 atoms, 256 k-points, 5 steps): 17 s on 16 vCPUs (AMD EPYC).", "r²SCAN single point with band energies (11 atoms, 300 k-points, bands at 320 k-points): 14 s on 16 vCPUs (AMD EPYC).", "Together these used 61 vCPU-minutes."]}}